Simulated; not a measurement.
{"formula": "Fe2Co5", "space_group": "C2/m", "property": "relaxed structure and formation energy", "method": {"name": "r²SCAN", "program": "dft", "known_error": "On magnetic metals in our tests, it missed measured formation enthalpies by 0.08 eV per atom and volumes by 2% on average. Its competing phases and elements may have used one too. Put on one zero, their energies agreed within 0.13 meV per atom in nine of ten, but about one magnetic run in fifty ended in another state."}, "notes": ["A learned potential took the relaxation's first steps, and DFT finished it. No distortion of lower symmetry was looked for, except any that an order of spins or orbitals brings, so the crystal may be unstable against one.", "The hull is built from a list of measured and predicted phases of these elements, in the same method. Most of those were relaxed by a learned potential and then loosely by DFT, which in a few left the potential's cell as it was.", "In our tests the cohesive energies of 22 transition metals missed by 0.4 eV per atom on average, and a compound carries its elements' errors in proportion.", "The states at the Fermi level are averaged over about 0.1 eV.", "A label such as Co1 counts that element's sites, in the structure's order.", "The formation energy is relative to ferromagnetic bcc Fe and ferromagnetic fcc Co (lower in r²SCAN than its usual form).", "Our list of phases has no other structure of this formula, so none was compared.", "r²SCAN puts the magnetic metals Cr, Fe and Co too low in energy beside many of their compounds, so one that has been made can seem unstable, most of all where that element is among its competing phases. In our tests, the formation energies of CoSb, Co₂P, Zr₂Co, HfCo₂, FeGe, FeSi and Cr₃Si lay about 0.1 to 0.2 eV per atom above measured ones, but those of Pt's alloys with Cr or Fe (CrPt₃, FePt, FePt₃ and Fe₃Pt) lay about as far below.", "r²SCAN can give a metal moments that are too large, or that the real one lacks, and can choose the wrong order."], "values": {"formation_energy_eV_per_atom": -0.115, "energy_above_hull_meV_per_atom": 11, "cohesive_energy_eV_per_atom": 4.82, "band_gap_eV": 0.0, "states_at_fermi_level_per_eV_per_atom": 0.7, "unenhanced_sommerfeld_coefficient_mJ_per_K2_per_mol_of_atoms": 1.66, "density_g_per_cm3": 8.59, "volume_Å3_per_atom": 11.22, "magnetic_order": "ferromagnetic", "kind_of_order_is_decided_in_this_method": true, "net_moment_μB_per_formula_unit": 15.24, "dimensions_of_bonding": 3, "is_polar": false, "nearest_neighbours_Å": {"Co–Co": 2.42, "Fe–Co": 2.43}, "neighbours": {"Fe": "11 Co (8 at 2.43 to 2.45 and 3 at 2.82 to 2.84 Å) and 3 Fe at 2.81 Å", "Co1": "10 Co (4 at 2.45 and 6 at 2.81 Å) and 4 Fe at 2.45 Å", "Co2": "5 Fe (2 at 2.43, 2 at 2.44 and 1 at 2.83 Å) and 9 Co (4 at 2.45 and 5 at 2.81 to 2.83 Å)", "Co3": "10 Co (6 at 2.42 to 2.45 and 4 at 2.81 to 2.83 Å) and 4 Fe (2 at 2.44, 1 at 2.82 and 1 at 2.84 Å)"}, "lowest_mixture_of_other_formulas": [{"formula": "Fe3Co4", "space_group": "I4/mmm", "share_of_atoms": 0.667, "formation_energy_eV_per_atom": -0.189, "structure_is_from": "Alexandria"}, {"formula": "Co", "share_of_atoms": 0.333}], "energy_above_that_mixture_meV_per_atom": 11}, "structure": {"cell": {"a": 8.935, "b": 2.814, "c": 6.312, "beta": 98.29}, "sites": [["Fe", "4i", 0.4287, 0, 0.2866], ["Co", "2a", 0, 0, 0], ["Co", "4i", 0.1421, 0, 0.4279], ["Co", "4i", 0.2846, 0, 0.8584]], "relaxed_in": "r²SCAN", "before_relaxation": {"source": "a calculated one from the Alexandria database", "space_group": "C2/m", "cell": {"a": 8.949, "b": 2.806, "c": 6.362, "beta": 98.17}, "sites": [["Fe", "4i", 0.4307, 0, 0.2838], ["Co", "2a", 0, 0, 0], ["Co", "4i", 0.1406, 0, 0.4331], ["Co", "4i", 0.2809, 0, 0.8537]]}}, "notes_on_the_results": {"notes": ["The relaxed crystal is itself among the listed phases, one from Alexandria."]}, "run_times": {"relaxation_and_ground_state": ["The learned potential PET-OMat, first guess at the structure, which DFT may not use (7 atoms): 8 s on 4 vCPUs (AMD EPYC).", "r²SCAN single point, 33 runs: from 6 s (7 atoms, 120 k-points, spin-polarised) to 2.4 min (14 atoms, 384 k-points, spin-polarised, light settings) on 4 vCPUs, summing to 25 min.", "r²SCAN single point, 3 runs (7 atoms, 588 k-points, spin-polarised, light settings): 7 to 15 s each on 16 vCPUs (AMD EPYC), summing to 34 s.", "r²SCAN relaxation, 2 runs (spin-polarised): 4 s (7 atoms, 540 k-points, 6 steps) and 6 s (28 atoms, 120 k-points, 8 steps) on one H100 GPU.", "r²SCAN relaxation, 2 runs (spin-polarised): 16 s (7 atoms, 1,152 k-points, 5 steps) and 36 s (14 atoms, 240 k-points, 7 steps) on 16 vCPUs (AMD EPYC).", "r²SCAN relaxation (14 atoms, 240 k-points, spin-polarised, 7 steps): 43 s on 4 vCPUs (AMD EPYC 9R45).", "r²SCAN single point, 4 runs (7 atoms, 588 k-points, spin-polarised, light settings): 85 s to 3.0 min each on 16 vCPUs (AMD EPYC), summing to 8.0 min.", "r²SCAN single point (14 atoms, 384 k-points, spin-polarised, light settings): 4.4 min on one H100 GPU.", "r²SCAN single point, with its SCF unconverged, 3 runs (spin-polarised, light settings): from 3.0 min (7 atoms, 588 k-points) to 11 min (14 atoms, 384 k-points) on 4 vCPUs, summing to 19 min.", "r²SCAN single point with band energies, 2 runs (7 atoms, 1,152 k-points, bands at 388 k-points, spin-polarised): 18 to 25 s each on 16 vCPUs (AMD EPYC).", "Together these used 5.7 vCPU-hours and 4.6 min of an H100."]}}